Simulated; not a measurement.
{"material": "amorphous SiO₂/largely crystalline HfO₂ with an oxide layer of 50% Mg and 50% Nb", "family": "dipole layers between amorphous silica and largely crystalline hafnia", "design": {"dopant": "Nb", "codopant": "Mg", "share": 50}, "added_cations_1e14_per_cm2": {"Mg": 3.63, "Nb": 3.63}, "method": "Learned potentials made this structure. NEP89 quenched the two films, and PET-MAD relaxed them, and then, with every mass set to 25 u, melted the middle of the stack at 5000 K, held it at 3200 K for 4.5 ps, cooled it to 1400 K in 9 ps and then to 100 K, and relaxed it. r²SCAN at 500 eV (PAW, Γ point, dipole correction) then relaxed it for up to 12 steps, towards 0.12 eV/Å. Atoms tagged 0 stayed where the potentials put them, and those tagged 2 moved as one body. The undoped stacks' and crystalline oxides' values were calculated beforehand in the DFT code, with the same PAW files. A threshold shift is the vacuum step of a blank, which is the same stack with a layer of HfO₂, less this stack's.", "check_against_measurements": "This method missed its check: for six elements, differences between mean shifts were 0.32 V off, where 0.25 was allowed and predicting no change gives 0.44. That supports a large change's direction, and not its size. The other quantities are unchecked. No measured shift was compared for Nb.", "limits": "There is no silicon channel, gate metal or fixed charge, and the layer was put at the interface by hand. The potentials have no explicit long-range electrostatics. PET-MAD's energies favour large dipoles more than r²SCAN's do, so it probably exaggerates differences between layers. The slab's free faces can set its gap. The melt's height is fixed by an assumed volume for each oxide, which the added thickness mostly repeats.", "note": "This is one small glass. Its step scatters from glass to glass by 0.6 to 1.2 V, depending on the layer, so only the mean of many is a prediction. A state's shares are as the DFT code divides it among the atoms, and another division would give other shares.", "zero_of_the_shifts": "The blank only adds HfO₂ to HfO₂, which should shift nothing, yet its vacuum step lies 0.26 ± 0.05 V from that of the stack with no layer, for an unknown cause. So the zero of these shifts is unsure by about that much, and those from the blank were mostly more negative than the measured ones. This layer's mean shift is negative from the blank and positive from the stack with no layer, so the calculation doesn't show which way it moves a threshold.", "threshold_shift_of_all_cells_V": {"mean": -0.062, "standard_error": 0.082, "cells": 128, "mean_from_the_stack_with_no_layer": 0.203}, "r2SCAN": {"vacuum_step_hafnia_less_silica_eV": -0.636, "slab_gap_eV": 2.844, "highest_filled_state_shares": {"O": 0.95, "Si": 0.0, "Hf": 0.04, "Nb": 0.0, "Mg": 0.0}, "lowest_empty_state_shares": {"O": 0.3, "Si": 0.01, "Hf": 0.02, "Nb": 0.67, "Mg": 0.0}, "threshold_shift_V": -0.779, "largest_force_left_eV_per_angstrom": 0.119, "dopants": {"Mg": {"effective_coordination_number": 4.51, "oxygen_bond_angstrom": 2.032, "share_of_its_oxygens_on_Si": 0.35, "share_of_its_oxygens_on_Hf": 0.71}, "Nb": {"effective_coordination_number": 5.23, "oxygen_bond_angstrom": 1.944, "share_of_its_oxygens_on_Si": 0.26, "share_of_its_oxygens_on_Hf": 0.58}}, "Si_O_Si_bridges": 43, "oxygens_on_one_Si": 10, "O_O_bonds": 0}, "structure_from_the_learned_potentials": {"cell_angstrom": [10.5, 10.5, 29.0], "elements": "O O O O O Si Si O Si Si Si O Si Si O O O Si O Si Si O O Si Si Si O O O O O Si O O O O O O O O Si O O O Si O O O O O O O O Si O O O Si Si O Si Si Si O Si O Si O O O O O Hf O O O Hf O Hf O O O O O O O Hf O O O Hf Hf O O O O Hf O O O O O O Hf Hf O Hf O Hf O O Hf O O Hf Hf O O Hf O Hf O Hf O Hf O Hf O O Hf O Hf O O Hf O O O O O O O Hf Hf O O O O O Nb O O O O O Nb Nb Mg Nb Mg Mg Mg O O O O", "tags": "1010110000001111001011010011000100110011101000010101110010110100101101102112222212121122122122212121111111122221112221122112111222121212212112111111111111111111111111", "positions_angstrom": [[9.118, 7.485, 10.808], [6.463, 9.793, 5.315], [8.299, 5.632, 12.552], [7.145, 3.904, 5.696], [3.62, 2.188, 13.554], [9.42, 0.728, 9.148], [5.062, 9.721, 6.153], [4.737, 3.018, 6.239], [2.286, 0.317, 6.232], [1.471, 7.931, 7.501], [6.609, 5.971, 8.588], [3.157, 4.156, 7.969], [2.173, 7.425, 10.33], [8.422, 5.995, 10.972], [1.366, 8.036, 9.075], [3.853, 4.678, 12.66], [5.326, 6.929, 8.213], [5.747, 4.28, 6.43], [1.005, 9.07, 14.696], [3.699, 2.698, 7.428], [10.132, 8.727, 11.176], [7.454, 2.803, 15.398], [3.79, 0.089, 5.596], [4.531, 3.217, 12.665], [8.681, 3.822, 6.263], [6.807, 9.943, 8.582], [9.992, 9.964, 10.065], [3.623, 8.164, 10.546], [4.597, 8.189, 6.043], [6.177, 4.528, 7.981], [0.676, 4.201, 8.607], [3.878, 1.942, 10.131], [8.748, 3.639, 7.883], [8.982, 10.395, 5.376], [1.108, 8.011, 11.438], [6.967, 6.002, 10.179], [1.889, 9.407, 6.944], [8.011, 6.479, 7.867], [9.79, 2.185, 9.802], [7.779, 0.62, 9.147], [2.171, 4.334, 9.265], [4.516, 2.015, 8.647], [2.792, 4.094, 15.112], [9.978, 0.842, 7.592], [9.97, 1.032, 5.976], [5.452, 10.163, 7.692], [8.366, 7.775, 5.553], [2.558, 2.97, 10.158], [2.732, 6.909, 7.249], [9.781, 9.377, 12.641], [0.962, 0.732, 5.368], [8.902, 9.818, 15.234], [3.758, 0.34, 10.474], [9.946, 9.036, 14.23], [9.45, 2.54, 5.616], [2.49, 1.681, 7.106], [5.046, 9.501, 12.383], [7.912, 9.303, 5.894], [4.616, 9.462, 10.776], [6.033, 9.353, 9.938], [9.066, 6.73, 6.607], [3.286, 2.546, 15.12], [4.341, 6.862, 6.904], [4.889, 5.607, 5.999], [5.969, 3.386, 15.126], [9.337, 5.275, 5.926], [9.73, 3.694, 9.167], [6.38, 7.473, 17.406], [0.046, 7.358, 6.938], [2.331, 5.782, 10.077], [9.282, 4.796, 10.268], [7.828, 9.237, 7.527], [9.579, 9.392, 22.145], [3.676, 9.349, 15.206], [0.87, 7.652, 17.335], [0.192, 0.642, 21.866], [6.91, 7.641, 23.236], [5.759, 2.392, 23.675], [4.32, 2.39, 22.156], [2.951, 9.383, 23.618], [1.374, 1.471, 19.167], [0.507, 5.892, 23.681], [1.755, 3.699, 17.777], [5.76, 5.895, 23.675], [6.864, 0.82, 17.653], [6.21, 9.402, 15.752], [6.911, 4.142, 23.241], [2.95, 5.886, 23.629], [4.185, 9.268, 20.045], [0.192, 4.14, 21.869], [9.576, 2.392, 22.148], [2.958, 7.635, 19.534], [2.914, 0.64, 21.67], [5.44, 4.14, 21.86], [2.951, 2.382, 23.634], [2.353, 6.593, 15.743], [9.578, 5.892, 22.144], [6.731, 2.311, 19.801], [0.507, 2.389, 23.685], [7.306, 3.83, 17.71], [9.294, 9.396, 20.038], [1.41, 10.141, 17.146], [3.633, 8.334, 17.677], [5.475, 2.311, 18.324], [1.039, 5.516, 17.12], [4.575, 4.144, 18.135], [10.462, 9.213, 18.396], [5.441, 7.638, 21.85], [4.322, 5.888, 22.155], [2.917, 7.628, 21.67], [8.198, 2.396, 23.613], [7.826, 7.51, 19.485], [4.295, 0.605, 18.077], [6.816, 9.356, 19.321], [1.659, 7.637, 23.255], [1.658, 4.137, 23.261], [8.167, 4.142, 21.656], [9.679, 4.728, 17.934], [5.532, 9.434, 17.764], [8.167, 0.646, 21.656], [6.908, 0.642, 23.239], [9.274, 6.002, 20.082], [2.935, 0.426, 19.614], [8.198, 9.392, 23.606], [3.073, 4.28, 19.426], [3.953, 2.355, 19.937], [8.093, 0.74, 19.488], [2.915, 4.13, 21.677], [0.508, 9.39, 23.683], [4.324, 9.388, 22.147], [9.528, 0.472, 17.926], [1.66, 0.638, 23.257], [1.601, 9.174, 19.639], [0.195, 7.642, 21.861], [8.276, 4.263, 19.554], [5.76, 9.392, 23.669], [8.199, 5.896, 23.608], [1.862, 5.938, 18.975], [8.169, 7.64, 21.654], [9.429, 7.54, 14.559], [4.089, 5.95, 20.064], [5.438, 0.642, 21.854], [0.878, 1.785, 17.306], [7.798, 7.918, 15.9], [5.638, 4.919, 15.474], [8.864, 8.016, 17.745], [5.949, 3.415, 13.467], [6.86, 5.781, 19.364], [9.259, 2.42, 19.975], [8.787, 4.125, 16.349], [8.001, 5.724, 15.592], [6.617, 7.548, 14.147], [9.739, 2.423, 16.295], [2.225, 1.646, 15.839], [1.266, 5.807, 13.19], [2.172, 8.664, 16.179], [2.83, 5.678, 14.012], [9.895, 5.834, 13.827], [5.094, 8.683, 14.1], [6.796, 5.628, 13.887], [5.934, 5.496, 17.537], [8.302, 0.962, 16.234], [4.01, 7.22, 13.681], [4.819, 2.429, 15.826], [4.873, 2.578, 11.24], [10.428, 4.896, 15.509]]}, "structure_after_r2SCAN": {"cell_angstrom": [10.5, 10.5, 29.0], "elements": "O O O O O Si Si O Si Si Si O Si Si O O O Si O Si Si O O Si Si Si O O O O O Si O O O O O O O O Si O O O Si O O O O O O O O Si O O O Si Si O Si Si Si O Si O Si O O O O O Hf O O O Hf O Hf O O O O O O O Hf O O O Hf Hf O O O O Hf O O O O O O Hf Hf O Hf O Hf O O Hf O O Hf Hf O O Hf O Hf O Hf O Hf O Hf O O Hf O Hf O O Hf O O O O O O O Hf Hf O O O O O Nb O O O O O Nb Nb Mg Nb Mg Mg Mg O O O O", "tags": "1010110000001111001011010011000100110011101000010101110010110100101101102112222212121122122122212121111111122221112221122112111222121212212112111111111111111111111111", "positions_angstrom": [[9.13, 7.457, 10.732], [6.463, 9.793, 5.315], [8.277, 5.61, 12.488], [7.145, 3.904, 5.696], [3.608, 2.164, 13.36], [9.407, 0.732, 9.136], [5.062, 9.721, 6.153], [4.737, 3.018, 6.239], [2.286, 0.317, 6.232], [1.471, 7.931, 7.501], [6.609, 5.971, 8.588], [3.157, 4.156, 7.969], [2.163, 7.426, 10.318], [8.419, 5.985, 10.928], [1.359, 8.046, 9.066], [3.836, 4.675, 12.486], [5.326, 6.929, 8.213], [5.747, 4.28, 6.43], [0.95, 9.021, 14.542], [3.699, 2.698, 7.428], [10.115, 8.718, 11.11], [7.4, 2.736, 15.236], [3.79, 0.089, 5.596], [4.531, 3.227, 12.53], [8.681, 3.822, 6.263], [6.807, 9.943, 8.582], [9.975, 9.944, 9.995], [3.621, 8.154, 10.502], [4.597, 8.189, 6.043], [6.177, 4.528, 7.981], [0.676, 4.201, 8.607], [3.864, 1.918, 10.107], [8.748, 3.639, 7.883], [8.982, 10.395, 5.376], [1.099, 8.034, 11.41], [6.956, 5.997, 10.168], [1.889, 9.407, 6.944], [8.011, 6.479, 7.867], [9.792, 2.178, 9.795], [7.766, 0.638, 9.125], [2.17, 4.329, 9.264], [4.516, 2.015, 8.647], [2.759, 4.038, 14.91], [9.978, 0.842, 7.592], [9.97, 1.032, 5.976], [5.452, 10.163, 7.692], [8.366, 7.775, 5.553], [2.549, 2.951, 10.142], [2.732, 6.909, 7.249], [9.704, 9.381, 12.54], [0.962, 0.732, 5.368], [8.832, 9.758, 15.108], [3.733, 0.319, 10.427], [9.888, 8.997, 14.112], [9.45, 2.54, 5.616], [2.49, 1.681, 7.106], [5.046, 9.512, 12.317], [7.912, 9.303, 5.894], [4.604, 9.454, 10.736], [6.032, 9.336, 9.915], [9.066, 6.73, 6.607], [3.243, 2.489, 14.925], [4.341, 6.862, 6.904], [4.889, 5.607, 5.999], [5.922, 3.349, 14.997], [9.337, 5.275, 5.926], [9.734, 3.684, 9.159], [6.345, 7.397, 17.284], [0.046, 7.358, 6.938], [2.318, 5.785, 10.052], [9.277, 4.786, 10.24], [7.828, 9.237, 7.527], [9.525, 9.31, 21.93], [3.63, 9.319, 15.074], [0.841, 7.58, 17.197], [0.138, 0.56, 21.651], [6.857, 7.559, 23.021], [5.705, 2.31, 23.46], [4.266, 2.308, 21.941], [2.897, 9.301, 23.403], [1.34, 1.417, 18.943], [0.453, 5.81, 23.466], [1.709, 3.627, 17.547], [5.706, 5.813, 23.46], [6.808, 0.728, 17.492], [6.148, 9.325, 15.633], [6.857, 4.06, 23.026], [2.896, 5.804, 23.414], [4.137, 9.174, 19.801], [0.139, 4.058, 21.654], [9.522, 2.31, 21.933], [2.863, 7.535, 19.334], [2.86, 0.558, 21.455], [5.386, 4.058, 21.644], [2.897, 2.3, 23.419], [2.281, 6.525, 15.568], [9.524, 5.81, 21.929], [6.675, 2.221, 19.636], [0.454, 2.307, 23.47], [7.248, 3.731, 17.534], [9.246, 9.319, 19.833], [1.383, 10.07, 16.967], [3.574, 8.216, 17.488], [5.43, 2.231, 18.157], [0.965, 5.441, 16.958], [4.518, 4.052, 17.942], [10.411, 9.155, 18.21], [5.387, 7.556, 21.635], [4.268, 5.806, 21.94], [2.863, 7.546, 21.455], [8.144, 2.314, 23.398], [7.773, 7.417, 19.296], [4.235, 0.533, 17.884], [6.769, 9.273, 19.18], [1.605, 7.555, 23.04], [1.604, 4.055, 23.046], [8.113, 4.06, 21.441], [9.625, 4.636, 17.746], [5.457, 9.348, 17.664], [8.113, 0.564, 21.441], [6.854, 0.56, 23.024], [9.234, 5.928, 19.858], [2.869, 0.345, 19.41], [8.144, 9.31, 23.391], [3.015, 4.186, 19.222], [3.902, 2.274, 19.74], [8.047, 0.664, 19.294], [2.861, 4.048, 21.462], [0.454, 9.308, 23.467], [4.27, 9.306, 21.932], [9.481, 0.414, 17.732], [1.606, 0.556, 23.042], [1.544, 9.108, 19.456], [0.141, 7.56, 21.646], [8.232, 4.178, 19.357], [5.706, 9.31, 23.454], [8.145, 5.814, 23.393], [1.778, 5.83, 18.812], [8.115, 7.558, 21.438], [9.382, 7.494, 14.417], [4.023, 5.87, 19.836], [5.384, 0.56, 21.639], [0.835, 1.709, 17.088], [7.747, 7.86, 15.76], [5.59, 4.873, 15.364], [8.825, 7.947, 17.562], [5.934, 3.435, 13.341], [6.811, 5.686, 19.203], [9.218, 2.343, 19.753], [8.74, 4.041, 16.16], [7.964, 5.664, 15.442], [6.559, 7.486, 14.025], [9.697, 2.346, 16.078], [2.173, 1.573, 15.609], [1.223, 5.77, 12.999], [2.132, 8.579, 16.01], [2.774, 5.636, 13.843], [9.875, 5.789, 13.708], [5.056, 8.643, 14.002], [6.746, 5.579, 13.77], [5.878, 5.418, 17.406], [8.238, 0.907, 16.07], [3.966, 7.18, 13.566], [4.768, 2.368, 15.641], [4.92, 2.57, 11.132], [10.387, 4.804, 15.332]]}, "run_times": ["melt and quench of 2 cells with the learned potential PET-MAD, 64 runs (166 atoms): 3,460 to 5,289 s each on 4 vCPUs (AMD EPYC).", "r²SCAN relaxation, 128 runs (166 atoms): 103 to 1,461 s each on 16 vCPUs (AMD EPYC, Intel Xeon).", "HSE06 single point, 4 runs (166 atoms): 423 to 511 s each on 16 vCPUs (AMD EPYC)."]}